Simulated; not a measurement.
{"property": "binding of a point defect to a dislocation", "host": "GaSb", "host_structure": "zinc-blende", "dislocation": "90° Shockley partial", "burgers_vector": "1/6⟨112⟩, 2.50 Å long", "line": "⟨110⟩", "glide_plane": "{111}", "core": "Sb core", "form": "glide set, with the double-period reconstruction", "defect": "Cu in place of Ga", "series": ["Substitutes for Ga, and its vacancy, at the 90° Shockley partial (Sb core; double period) in GaSb, by defect", "Cu in place of Ga at the dislocations of GaSb, by dislocation"], "definition": "The defect's energy in the perfect crystal less that at its best place found at the core, each over the same cell without it, so that a positive value means attraction. The defect is defined by the atoms added and removed, and may take any shape. The main value has the Fermi level at the middle of each method's own gap, and on each side the charge that HSE06 makes stable there, among those found. The cores' own bands keep their filling.", "cell": "A periodic cell of 576 atoms, 17.3 Å long along the line, has two straight dislocations of opposite sign, joined by a ribbon of intrinsic stacking fault. Each lies 21 Å from the nearest other, and the cell was strained to cancel its mean stress, except along the line. The two cores are chemically unlike, and can carry opposite charges, which shifts each one's electrostatic potential. One dislocation takes the defect.", "method": "Plane-wave PAW DFT in our DFT code, at 0 K, with no vibrations or spin–orbit coupling. Every run has a cutoff of 330 eV (the middle of its fade, and below the program's default for many elements), with our DFT code's larger frozen core for Sb, and Gaussian smearing of 0.01 eV. r²SCAN relaxed the structures, at its own lattice. The values in HSE06 and a dielectric-dependent r²SCAN hybrid (6.4% exact exchange, which is 1/ε∞ in r²SCAN) are single points on those. Each supercell's energy follows our DFT code's search for lower electronic states, magnetic ones included. The reference is a perfect supercell of 576 atoms with the same length along the line. Forces are under 0.02 eV/Å, at the k-point (¼, ¼, ¼). Charged cells have Kumagai and Oba's correction, with r²SCAN's static permittivity (a mean of 16.8), and the two cells are aligned by the potential at the atoms farthest from the cores. A charge counts only where our own test finds its carriers bound to the defect, and not spread through the cell or along a core. A carrier that only a hybrid's own relaxation would trap is missed.", "search": "At the core the learned potential PET-MAD made 65 relaxations, from unlike sites and from random leaps. At each charge of the main search another learned potential relaxed 45 starts. DFT relaxed 13 structures: the lowest of those and some sites picked for their strain or bonding, and at other charges its own lowest and some with a bond opened, and some for their likeness to the crystal's best. The perfect crystal was searched likewise, with 6 in DFT.", "known_errors": "This kind of calculation missed its small check against measurements. In Si, r²SCAN binds neutral O 44% and neutral B 90% more strongly than measured, and neutral Au 53% more weakly, though measurements average over sites. A weaker check of sites, mostly against images of nitride alloys, passed with 9 of 10: in eight cases in GaN, AlN and diamond (four from one experiment) r²SCAN puts the solute on the observed side of the core, as its size alone would, and in GaN it picks the dislocation that gathers more Al, but not the one that gathers more Mg. Binding energies in other hosts, and the charge levels, are unchecked. In 15 repeats, a cell with 1.8 times the atoms changed r²SCAN's binding by 0.025 eV (3%) on average, and by up to 0.08 eV (20%) for a charged dopant in GaAs. In 5, a longer line changed it by 0.016 eV (1%) on average. In 29 random cases, two searches from different seeds, one twice as wide and neither with exchanges of atoms, gave main values within 0.05 eV in 25. For a vacancy and an interstitial in SiC they differed by 0.6 and 0.7 eV (19 and 66%). In 6 cases the energy at some charge differed by over 0.1 eV, so the other charges and the levels are less sure. On 67 bindings in 14 semiconductors, r²SCAN in VASP differed by 0.024 eV (2%) on average, and at most by 0.18 eV (43%), for Cu in InP. That leaves out five in which VASP ended in another spin state, and those in which it gave no value. In 58 tests of r²SCAN, PBEsol and RPBE on small cells, these settings gave forces within 0.5% of those at 600 eV with the default cores.", "doubts": ["A charged defect's binding here includes the electrostatic potential of a charged line, which depends on the distance to the other core, and in a real crystal on its screening.", "Some of these results are doubtful; see the notes after them."], "charge": {"at_the_core": -2, "in_the_perfect_crystal": -2}, "binding_energy_eV": {"r²SCAN": 0.82, "HSE06": 0.91, "dielectric-dependent r²SCAN hybrid": 0.87}, "agreement": "All find attraction. They span 0.09 eV, or 10% of their mean size.", "by_charge": {"+2": {"r²SCAN at the core": "not calculated", "r²SCAN in the perfect crystal": "leaves holes in a band"}, "0": {"r²SCAN at the core": "leaves holes in a band", "r²SCAN in the perfect crystal": "4 Sb at 2.52–2.53 Å, 0.0 μB"}, "−1": {"r²SCAN at the core": "leaves holes in a band", "r²SCAN in the perfect crystal": "4 Sb at 2.52–2.53 Å, 1.0 μB"}, "−2": {"r²SCAN at the core": "4 Sb at 2.51–2.56 Å, 0.0 μB", "r²SCAN in the perfect crystal": "4 Sb at 2.51–2.52 Å, 0.0 μB", "binding_eV": {"r²SCAN": 0.82, "HSE06": 0.91}}}, "charge_levels": {"about": "Transitions between the charges that count, in eV above the perfect crystal's valence edge, so with no shallow, hydrogen-like ones. HSE06 has only the charges that r²SCAN makes stable in or near its gap, at the core or in the crystal. The core's are given only within the window in which the clean core stays neutral, as judged by the clean array's bands and by opening a bond to trap two carriers. Here it's narrowed by a deeper trap, which separate runs found by relaxing a guest's charged form without the guest.", "r²SCAN": {"crystal's_gap": 0.42, "in_the_perfect_crystal": {"0/−1": 0.05, "−1/−2": 0.14}, "window": [0.07, 0.2], "at_the_core": "none found", "binding_eV_with_the_Fermi_level_at_the_window's_ends": [0.75, 0.82]}, "HSE06": {"crystal's_gap": 0.78, "in_the_perfect_crystal": {"0/−1": 0.07, "−1/−2": 0.18}, "window": [0.1, 0.42], "at_the_core": "none found", "binding_eV_with_the_Fermi_level_at_the_window's_ends": [0.83, 0.91]}}, "structures_in_r²SCAN": {"about": "Of the main states. Atoms are given in Å from the guest, with z along the line, and at the core y normal to {111}. The crystal's nearest neighbours are 2.66 Å apart. A Löwdin charge depends on its basis, and suits only a comparison of the two places.", "clean_core": {"period_ang": 8.67, "in_8.67_ang_of_line": {"rings_of_3_4_5_or_7_atoms": {"5": 4, "7": 8}, "atoms_without_their_four_usual_neighbours": {"Sb bonded to 3 Ga and 1 Sb": 4}}, "shortest_and_longest_bonds_ang": {"Ga–Sb": [2.6, 2.78], "Sb–Sb": [2.91, 2.91]}, "least_and_greatest_bond_angle_deg": [95, 134]}, "at_the_core": {"ang_from_the_core's_middle": 1.2, "side": "level with its middle", "clean_site's_Voronoi_volume_percent_over_the_crystal's": 2.3, "clean_site's_neighbours": {"Sb": 4}, "electron's_potential_energy_at_the_clean_site_over_the_far_atoms'_eV": -0.33, "nearest_atoms": "4 Sb at 2.51–2.56 Å", "ang_off_its_site": 0.04, "host_atoms_that_moved_over_0.3_bonds": 0, "Lowdin_charge_e": 0.66, "moment_added_to_the_cell_muB": 0.0, "charge_correction_eV": 0.16, "atoms": ["Cu 0.00 0.00 0.00", "Sb -1.35 -1.13 -1.80", "Sb -0.24 -1.10 2.29", "Sb 2.28 -1.03 -0.52", "Sb -0.79 2.41 -0.34", "Ga 1.67 3.44 -0.44", "Ga 3.61 -0.12 1.54", "Ga -0.77 -3.68 1.89", "Sb 3.04 2.52 1.69", "Sb -4.09 -1.18 -0.72", "Ga 3.37 -0.10 -2.69", "Ga -2.16 3.40 1.72", "Sb 2.35 -1.17 3.62", "Ga -0.97 -3.70 -2.43", "Ga 2.70 -3.64 -0.46", "Ga -1.65 -0.14 4.28", "Ga -1.69 -0.12 -4.27", "Sb 0.30 -4.66 -0.33", "Ga -2.16 3.39 -2.44", "Sb 3.02 2.55 -2.62", "Sb -1.00 2.47 3.97"]}, "in_the_perfect_crystal": {"nearest_atoms": "4 Sb at 2.51–2.52 Å", "ang_off_its_site": 0.0, "host_atoms_that_moved_over_0.3_bonds": 0, "Lowdin_charge_e": 0.66, "moment_added_to_the_cell_muB": 0.0, "charge_correction_eV": 0.17, "atoms": ["Cu 0.00 0.00 0.00", "Sb 0.00 2.51 0.00", "Sb 1.19 -0.84 -2.05", "Sb 1.19 -0.84 2.05", "Sb -2.37 -0.84 0.00", "Ga -1.21 3.53 2.10", "Ga -1.21 3.53 -2.10", "Ga -3.73 -0.04 -2.10", "Ga -3.73 -0.04 2.10", "Ga 0.05 -0.04 4.28", "Ga 2.43 3.53 0.00", "Ga 0.05 -0.04 -4.28", "Ga -2.52 -3.47 0.00", "Ga 3.69 -0.04 2.18", "Ga 3.69 -0.04 -2.18", "Ga 1.26 -3.47 2.18", "Ga 1.26 -3.47 -2.18"]}}, "notes_on_the_results": {"doubts": ["In r²SCAN the clean cell would itself take up charge at that Fermi level, so the neutral line isn't the true reference there.", "Our DFT code warned of gap_may_close in HSE06 and the dielectric-dependent r²SCAN hybrid."]}, "run_times": ["r²SCAN relaxation of the host alone in the dipole's cell, with a search for lower electronic states, in our DFT code (576 atoms): 64 s on one H100.", "a search of a defect's sites and shapes, with the learned potential PET-MAD, 2 runs (576 atoms): 171 to 228 s each on 16 vCPUs (AMD EPYC).", "r²SCAN relaxation of the defect in the dipole's cell, with a search for lower electronic states, in our DFT code, 13 runs (576 atoms): 78 to 122 s each on one H100.", "relaxations with a learned potential, and not DFT, 8 runs (576 atoms): 3 to 8 s each on one shared H100.", "HSE06 single point of the defect in the dipole's cell, with a search for lower electronic states, in our DFT code, 2 runs (576 atoms): 179 to 180 s each on one H100.", "HSE06 single point of the host alone in the dipole's cell, with a search for lower electronic states, in our DFT code (576 atoms): 132 s on one H100.", "r²SCAN relaxation of carriers that the clean core traps, in the dipole's cell, with a search for lower electronic states, in our DFT code, 2 runs (576 atoms): 67 to 74 s each on one H100.", "HSE06 single point of carriers that the clean core traps, in the dipole's cell, with a search for lower electronic states, in our DFT code (576 atoms): 142 s on one H100.", "dielectric-dependent r²SCAN hybrid single point of the defect in the dipole's cell, with a search for lower electronic states, in our DFT code (576 atoms): 188 s on one H100.", "dielectric-dependent r²SCAN hybrid single point of the host alone in the dipole's cell, with a search for lower electronic states, in our DFT code (576 atoms): 180 s on one H100.", "r²SCAN relaxation of the host alone in the perfect supercell, with a search for lower electronic states, in our DFT code (576 atoms): 57 s on one H100.", "r²SCAN relaxation of the defect in the perfect supercell, with a search for lower electronic states, in our DFT code, 6 runs (576 atoms): 80 to 129 s each on one H100.", "HSE06 single point of the defect in the perfect supercell, with a search for lower electronic states, in our DFT code, 3 runs (576 atoms): 179 to 225 s each on one H100.", "HSE06 single point of the host alone in the perfect supercell, with a search for lower electronic states, in our DFT code (576 atoms): 136 s on one H100.", "dielectric-dependent r²SCAN hybrid single point of the defect in the perfect supercell, with a search for lower electronic states, in our DFT code (576 atoms): 191 s on one H100.", "dielectric-dependent r²SCAN hybrid single point of the host alone in the perfect supercell, with a search for lower electronic states, in our DFT code (576 atoms): 161 s on one H100."]}